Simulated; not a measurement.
{"formula": "WMoO6", "space_group": "Amm2", "property": "second-order optical susceptibility", "method": {"name": "r²SCAN perturbation theory to third order, for the electrons at low frequency with the ions held", "program": "The DFT code, with our own scripts for the figures over directions", "known_error": "In our tests on 17 crystals with gaps over 1.5 eV in r²SCAN, a main entry was typically 15% from the one measured with infrared light and at worst 3 times it, in NaNO₂, and small entries were far rougher."}, "notes": ["The response has local fields but no excitons, and keeps r²SCAN's own gap, which is about 1.9 eV on its k-mesh, though a mesh can miss the band edges.", "d is half of χ⁽²⁾, in Voigt's notation with x, y and z along a, b and c. Symmetry, and Kleinman's at low frequency, gives the entries that aren't listed, and all change sign in the inverted crystal.", "A powder's d is Kurtz and Perry's root mean square over orientations, which ignores phase matching. The largest d is a size, without its sign.", "Miller's ratio is the powder's d over the cube of the mean linear susceptibility.", "The values leave out spin–orbit coupling.", "The remaining notes are on the crystal's structure and ground state.", "The gap in r²SCAN is typically 20 to 30% too narrow, by our tests."], "structure": {"cell": {"a": 7.364, "b": 5.512, "c": 5.559}, "sites": [["W", "2a", 0, 0, 0], ["Mo", "2b", 0.5, 0, 0.1482], ["O", "4c", 0.2509, 0, 0.0693], ["O", "4d", 0, 0.2455, 0.7965], ["O", "4e", 0.5, 0.2443, 0.3425]], "relaxed_in": "r²SCAN", "starting_structure": "a calculated one from the Materials Project"}, "values": {"powder_d_pm_per_V": 0.76, "largest_d_with_pump_and_harmonic_polarised_alike_pm_per_V": 1.36, "light_polarised_for_that_d": "at θ = 55° from z and φ = 0° from x", "d_pm_per_V": {"d31": -1.18, "d32": 0.3, "d33": 0.01}, "refractive_indices_for_light_polarised": {"along a": 2.494, "along b": 2.2, "along c": 2.065}, "miller_ratio_pm_per_V": 0.011}, "ground_state": {"method": "r²SCAN", "program": "dft", "energy_above_hull_meV_per_atom": 7, "magnetic_order": "none"}, "run_times": {"this_property": ["r²SCAN DFPT Raman tensors and χ⁽²⁾ with their ground state (8 atoms, 108 k-points, 405-point k-mesh for the density and further k-points of its own for the field's response): 2.3 min on 16 vCPUs (AMD EPYC)."]}}